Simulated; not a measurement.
{"formula": "MgAs4", "space_group": "P4_12_12", "property": "band gap", "method": {"name": "HSE06, without phonons or spin–orbit coupling, but for the values that name the coupling", "program": "dft", "known_error": "In our tests on 150 semiconductors to which it gave 1 to 4 eV, HSE06 missed the measured gap by 0.3 eV on average, and was up to about 1 eV too narrow in ionic ones."}, "notes": ["HSE06's band edges were sought on its k-mesh, at points where the ground state's bands lie at or near their edges, and where its own levels pointed to a narrower gap. So a place that symmetry doesn't fix is usually taken from those bands, and is only rough.", "Coordinates of k are in the reciprocal axes of the conventional cell."], "structure": {"cell": {"a": 5.435, "c": 15.895}, "sites": [["Mg", "4a", 0.1974, 0.1974, 0], ["As", "8b", 0.0205, 0.9007, 0.1251], ["As", "8b", 0.0692, 0.676, 0.7975]], "relaxed_in": "r²SCAN", "starting_structure": "a measured one from the Crystallography Open Database"}, "values": {"band_gap_eV": 1.47, "gap_type": "indirect, but nearly direct", "valence_top_at": "Γ", "conduction_bottom_at": "near k = (0.07, 0.07, 0.05)", "least_direct_gap_eV": 1.5, "least_direct_gap_at": "near k = (0.04, 0.04, 0)", "band_gap_with_spin_orbit_eV": 1.45}, "ground_state": {"method": "r²SCAN", "program": "dft", "energy_above_hull_meV_per_atom": 0, "band_gap_eV": 1.15, "magnetic_order": "none"}, "notes_on_the_results": {"notes": ["At their nearest, the two edges' k-points lie 0.12 Å⁻¹ apart.", "The gap with spin–orbit coupling is HSE06's, less the 0.02 eV that the coupling takes from the gap in r²SCAN on this structure."]}, "run_times": {"this_property": ["HSE06 single point with band energies (20 atoms, 36 k-points, bands at 3 k-points): 1.7 min on 16 vCPUs (AMD EPYC).", "r²SCAN+SOC single point with band energies (20 atoms, 18 k-points, with a search for the band edges over many further k-points): 1.7 min on 16 vCPUs (AMD EPYC).", "Together these used 55 vCPU-minutes.", "Of these, the runs added for a study of the band edges with spin–orbit coupling (methods run: r²SCAN+SOC) used 27 vCPU-minutes.", "A calculation may also rest on runs that weren't added for it."]}}